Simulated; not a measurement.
{"formula": "La3Te2S", "space_group": "C2/m", "property": "orbital make-up of the electronic states", "method": {"name": "r²SCAN+rVV10, with Löwdin's projections of the states", "program": "our DFT code", "known_error": "In our tests on 61 crystals, our DFT code and VASP agreed within 0.05 eV on a centre and 1 point on a share nine times in ten, but another choice of orbitals often changes a share by 10 to 60% of itself, and typically moves a centre by 0.1 eV, or by 0.3 for an early metal's d and 0.7 for a metal's p."}, "notes": ["Our DFT code projects the states on free atoms' orbitals, made orthogonal by Löwdin's method, and our own script averages over energy, so counts and shares are approximate.", "A shell's centre is the mean energy of the middle 80% of its filled states, over all its element's atoms, and its marks are the means around their 10% and 90% points. Its count includes its share of the bonds, so a formally empty shell has one too.", "Energies are from the Fermi level, and states are counted down to −12 eV, or −17 for La 5d, Te 5s, Te 5p and S 3p. A shell may have gaps between its marks, so its centre is a mean and needn't be a level. Weight in a distant band can pull a mark far out, and the centre too.", "Densities of states are of both spins, and are converged to about 5%, except beside narrow peaks and in dips. Those at the Fermi level are averaged over about 0.1 eV, so beside a steep edge they take in its tail.", "The rest of the states lies in shells that aren't named, such as most elements' outer s, or in no orbital, as between the atoms. Most metals' empty p shells aren't projected on, so their neighbours' counts and shares take in part of that weight.", "The d shell of La is wide enough to take in part of the neighbours' states, so its weight in the filled states and at the Fermi level can be too high.", "The f shell of La is empty in the free atom, so its count is mixed in from other states, and its weight in the filled states and at the Fermi level depends much on the projection.", "These states are calculated without spin–orbit coupling, which would split Te 5p."], "values": {"filled_shells": {"La 5d": {"electrons_per_atom": 2.2, "centre_eV": null, "lower_mark_eV": null, "upper_mark_eV": -0.3}, "La 4f": {"electrons_per_atom": 0.2, "centre_eV": -2.21, "lower_mark_eV": -4.7, "upper_mark_eV": -0.2}, "Te 5s": {"electrons_per_atom": 1.6, "centre_eV": -12.09, "lower_mark_eV": -12.4, "upper_mark_eV": -11.9}, "Te 5p": {"electrons_per_atom": 4.4, "centre_eV": -3.82, "lower_mark_eV": -4.8, "upper_mark_eV": -3.0}, "S 3p": {"electrons_per_atom": 4.5, "centre_eV": -4.76, "lower_mark_eV": -5.3, "upper_mark_eV": -3.9}}, "states_at_the_fermi_level_per_eV_per_atom": 0.43, "mean_states_per_eV_per_atom_in_ranges_from_the_fermi_level": {"−1.5 to 0 eV": 0.33, "−0.3 to 0 eV": 0.45, "0 to 0.3 eV": 0.53, "0 to 1.5 eV": 1.55}, "shares_at_the_fermi_level_percent": {"La 5d": 73, "La 4f": 15, "Te 5p": 4, "S 3p": 1, "the rest": 6}, "states_at_the_fermi_level_per_eV_per_atom_of_its_element": {"La 5d": 0.64, "La 4f": 0.13, "Te 5s": 0.003, "Te 5p": 0.055, "S 3p": 0.029}}, "structure": {"cell": {"a": 7.638, "b": 13.223, "c": 7.753, "beta": 109.18}, "sites": [["La", "4i", 0.2178, 0, 0.7161], ["La", "8j", 0.2485, 0.1766, 0.2783], ["Te", "2a", 0, 0, 0], ["Te", "2d", 0, 0.5, 0.5], ["Te", "4g", 0, 0.3408, 0], ["S", "4h", 0, 0.1682, 0.5]], "relaxed_in": "r²SCAN+rVV10", "starting_structure": "a calculated one from the Alexandria database"}, "ground_state": {"method": "r²SCAN+rVV10", "program": "our DFT code", "energy_above_hull_meV_per_atom": 24, "magnetic_order": "none"}, "notes_on_the_results": {"notes": ["Part of La 5d lies far down, among the s bands, which pull its lower mark down to −8.5 eV, and can pull its centre too, which comes out at −3.05 eV, so neither is given as a value.", "Within 1.5 eV of the Fermi level the density of states, per eV and atom and averaged over about 0.1 eV, is highest (7.06) at the upper end of that range. Within 1.5 eV of the Fermi level it is lowest (0.066) at the lower end of that range."]}, "run_times": {"this_property": ["Our DFT code, r²SCAN+rVV10 single point with density of states (12 atoms, 180 k-points, 1,089-point k-mesh for the density of states): 74 s on 16 vCPUs (AMD EPYC)."]}}